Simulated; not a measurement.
{"formula": "Ti3TeCl7", "space_group": "P3m1", "property": "relaxed structure and formation energy", "method": {"name": "r²SCAN+U+rVV10 (U = 1.4 eV on Ti)", "program": "dft", "known_error": "On oxides and halides with a U in our tests, it missed measured formation enthalpies by 0.03 eV per atom and volumes by 2% on average. Its competing phases and elements may have used any of our builds. Put on one zero, their energies agreed within 0.13 meV per atom in nine of ten, but about one magnetic run in fifty ended in another state."}, "notes": ["A learned potential took the relaxation's first steps, and DFT finished it. No distortion of lower symmetry was looked for, except any that an order of spins or orbitals brings, so the crystal may be unstable against one.", "The values with spin–orbit coupling rest on a further run, with no atom moved and the spins started along c. All the others leave it out.", "The hull is built from a list of measured and predicted phases of these elements, in the same method. Most of those were relaxed by a learned potential and then loosely by DFT, which in a few left the potential's cell as it was.", "The energies of the metals with a U, and of O₂, F₂ and Cl₂, each have a shift that is fitted to measured formation enthalpies.", "A label such as Cl1 counts that element's sites, in the structure's order.", "The formation energy is relative to Ti's fitted energy, trigonal Te and Cl₂'s fitted energy.", "Our list of phases has no other structure of this formula, so none was compared.", "In our tests on five chlorides and bromides, the gap in r²SCAN with a U was up to 1.5 eV too narrow.", "r²SCAN+U+rVV10 can choose the wrong magnetic order, or give one to a crystal that really has none.", "A U can give moments to a compound with one d electron that really has none, as it does the metal SrVO₃, and VO₂, whose ions really pair."], "caution": "Some of these results are doubtful; see the notes after them.", "structure": {"cell": {"a": 7.227, "c": 6.249}, "sites": [["Ti", "3d", 0.1627, 0.8373, 0], ["Te", "1a", 0, 0, 0.2925], ["Cl", "1b", "1/3", "2/3", 0.7626], ["Cl", "3d", 0.4923, 0.5077, 0.2063], ["Cl", "3d", 0.8382, 0.1618, 0.7839]], "relaxed_in": "r²SCAN+U+rVV10 (U = 1.4 eV on Ti)", "before_relaxation": {"source": "a calculated one, made by putting other elements into a structure from the Materials Project or the Crystallography Open Database and relaxing it with the learned potential PET-OMat", "space_group": "P3m1", "cell": {"a": 7.054, "c": 7.466}, "sites": [["Ti", "3d", 0.151, 0.849, 0], ["Te", "1a", 0, 0, 0.264], ["Cl", "1b", "1/3", "2/3", 0.814], ["Cl", "3d", 0.4949, 0.5051, 0.1673], ["Cl", "3d", 0.8394, 0.1606, 0.8046]]}}, "values": {"formation_energy_eV_per_atom": -1.699, "energy_above_hull_meV_per_atom": 30, "band_gap_eV": 1.23, "gap_is_direct": false, "least_direct_gap_eV": 1.33, "density_g_per_cm3": 3.05, "volume_Å3_per_atom": 25.69, "magnetic_order": "ferromagnetic", "kind_of_order_is_decided_in_this_method": true, "net_moment_μB_per_formula_unit": 3.0, "formation_energy_with_spin_orbit_eV_per_atom": -1.698, "band_gap_with_spin_orbit_eV": 1.17, "dimensions_of_bonding": 2, "is_polar": true, "nearest_neighbours_Å": {"Ti–Cl": 2.44, "Ti–Te": 2.74}, "neighbours": {"Ti": "5 Cl (4 at 2.44 and 1 at 2.60 Å) and 1 Te at 2.74 Å [TiCl₅Te octahedron, angles 85 to 93°]", "Te": "3 Ti at 2.74 Å", "Cl1": "3 Ti at 2.60 Å", "Cl2": "2 Ti at 2.44 Å (99° apart)", "Cl3": "2 Ti at 2.44 Å (93° apart)"}, "shortest_distances_of_other_pairs_Å": {"Ti–Ti": 3.53}, "lowest_mixture_of_other_formulas": [{"formula": "TiCl3", "space_group": "P-1", "share_of_atoms": 0.727, "formation_energy_eV_per_atom": -1.898, "structure_is_from": "the Materials Project"}, {"formula": "TiTe2", "space_group": "P-3m1", "share_of_atoms": 0.136, "formation_energy_eV_per_atom": -0.676, "structure_is_from": "the Materials Project"}, {"formula": "TiCl2", "space_group": "P-3m1", "share_of_atoms": 0.136, "formation_energy_eV_per_atom": -1.881, "structure_is_from": "the Materials Project"}], "energy_above_that_mixture_meV_per_atom": 30}, "notes_on_the_results": {"notes": ["One compound that might be among its lowest competing phases, Ti₅Te₆ (structure by analogy, space group P-3m1, with 33 atoms in its primitive cell), went uncalculated, so the energy above the hull may be too low.", "The crystal's relaxation moved far from the starting structure.", "Through its 1 Te and 5 Cl, Ti shares edges with 4 Ti.", "The strongest bonds, judged by their lengths, form layers, and the shortest contact between those is Te–Cl at 3.68 Å.", "Occupations of the d shells' natural orbitals, out of 1 for each spin, with U = 1.4 eV on Ti: Ti, majority 0.96, 0.29, 0.27, 0.16, 0.10 and minority 0.26, 0.22, 0.09, 0.08, 0.06.", "The electrons with a U may settle in several states, and this is the lowest that a search found in this cell.", "The band gap is indirect, from H to A. Both edges of the gap belong to the majority spin. The least direct gap within one spin lies at H."]}, "run_times": {"relaxation_and_ground_state": ["The learned potential PET-MAD, first guess at the structure, which DFT may not use (11 atoms): 15 s on 4 vCPUs (AMD EPYC).", "r²SCAN+U+rVV10 single point, 9 runs: from 11 s (11 atoms, 36 k-points, light settings) to 30 s (11 atoms, 36 k-points, spin-polarised, light settings) on 4 vCPUs (Intel Xeon), summing to 3.3 min.", "r²SCAN+U+rVV10 single point, 10 runs (spin-polarised, light settings): from 10 s to 46 s (both of those: 22 atoms, 24 k-points) on 16 vCPUs, summing to 3.0 min.", "r²SCAN+U+rVV10 relaxation, 4 runs (spin-polarised): from 18 s (11 atoms, 48 k-points, 2 steps) to 29 s (22 atoms, 75 k-points, 2 steps) on 16 vCPUs (Intel Xeon), summing to 89 s.", "r²SCAN+U+rVV10 search for the lowest filling of the orbitals (11 atoms, 12 k-points, spin-polarised, light settings): 4.5 min on 4 vCPUs (Intel Xeon).", "r²SCAN+U+rVV10 single point with band energies, 3 runs (11 atoms, 150 k-points, spin-polarised): from 8 s (bands at 21 k-points) to 28 s (bands at 40 k-points) on 16 vCPUs, summing to 45 s.", "r²SCAN+U+rVV10 single point with band energies (11 atoms, 36 k-points, bands at 9 k-points, spin-polarised): 31 s on 4 vCPUs (Intel Xeon).", "r²SCAN+U+rVV10+SOC single point with band energies (11 atoms, 36 k-points, bands at 9 k-points): 12 s on 16 vCPUs (AMD EPYC).", "Together these used 2.0 vCPU-hours."]}}